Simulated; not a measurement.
{"material": "AlN with Mg on 6.25% of the cation sites and compensating vacancies on 2.08% of the N sites, stress-free", "wanted": "its permittivity, stiffness and piezoelectric constants", "series": ["Wurtzites with 3 Mg on cation sites and 1 anion vacancy, in a cell of 48 formula units, stress-free: the host changes", "AlN with 3 X on cation sites and 1 anion vacancy, in a cell of 48 formula units, stress-free: the element X changes", "AlN with 3n Mg on cation sites and n anion vacancies, in a cell of 48 formula units, stress-free: the number n changes"], "method": "Plane-wave PAW DFT in our DFT code, at 0 K, in a neutral periodic cell of 48 formula units, Al45Mg3N47, with a smooth cutoff centred at 570 eV (510 in HSE06). Structures were searched with the learned potential PET-MAD, and relaxed on the forces of r²SCAN+rVV10. The cations are in one fixed quasi-random arrangement. Vacancies and guest anions are on the lowest sites that a search of the stress-free phase found. The cell's a and c are relaxed, and it keeps its hexagonal shape. Values in r²SCAN, PBEsol, LDA and HSE06 are each relaxed again in that functional, on its own lattice. Gaps are between the last filled and the first empty level on four k-points that include Γ, after a search for lower electronic states. Optical permittivities and Born charges are by perturbation theory, on k-points that our DFT code refines. The ions' harmonic response, the stiffness and the Berry phases are by finite differences on the k-point (¼, ¼, ¼), and in HSE06 on those four points.", "definitions": "Permittivities are relative and at fixed strain, stiffnesses are at fixed field, and piezoelectric constants are the proper ones. All are those of one domain, with no part from moving walls, hopping defects or a change of phase. Axis 3 is c, from a cation to the anion that it bonds along c, and the tensors are averaged about it. d33f = e33/C33 and e31f = e31 − e33·C13/C33 are a clamped film's, kt² = e33²/(e33² + ε₀·ε33·C33), and the sound speed is the longitudinal one at open circuit. The effective polar frequency is that at which one vibration with all the Born charges' strength would give the ions' part of the permittivity. The shifts are means along axis 3, for a field or a strain along it, and linearity is tested only there. Coordinations are Hoppe's effective ones.", "known_errors": ["Mean errors of r²SCAN+rVV10 against measurements at room temperature, with marks that were set beforehand: undoped wurtzites' stiffness, 5% on 15 values (mark 10%); undoped wurtzites' piezoelectric constants, 17% on 6 values (mark 20%); undoped wurtzites' static permittivity, 8% on 5 values (mark 15%); AlScN's stiffness, 5% on 14 values (mark 10%) and 8% on 6 changes with doping (mark 50%); AlScN's piezoelectric constants e, 10% on 11 values (mark 20%) and 22% on 2 changes with doping (mark 50%); AlScN's piezoelectric constants d, 13% on 7 values (mark 30%); d33 in wurtzite alloys other than AlScN, 57% on 4 values (mark 30%), which misses; their gain in d33, 37% on 6 changes with doping (mark 50%); AlN alloys' coupling, 36% on 7 values (mark 30%) and 65% on 2 changes with doping (mark 50%), which misses; AlN alloys' sound speed, 6% on 5 values (mark 7%) and 20% on 3 changes with doping (mark 50%); AlN alloys' static permittivity, 19% on 8 values (mark 20%); wurtzites' optical permittivity, 12% on 11 values (mark 10%) and 37% on 5 changes with doping (mark 50%), which misses.", "For AlN and its alloys alone, the sizes were off by these amounts: static permittivity −35 to +15% (9 values); constants e −13 to +24% (14 values); constants d −22 to +28% (9 values); coupling −4 to +94% (7 values); stiffness −16 to +14% (19 values); optical permittivity −6 to −3% (3 values).", "Most alloys' measured values are films' or resonators', and laboratories differ by up to about half, so that error may not all be the method's. Strained films, GaN's piezoelectric constants and hosts other than AlN, GaN and ZnO weren't checked against measurements.", "Against denser k-meshes, in three alloys, the semilocal permittivities, stiffnesses and e33 moved by 0.2% at most, and the shears' e by under 2%.", "In 8 polar cells VASP, along our DFT code's patterns of shifts, differed on average by 12.6% in the ions' part of ε33, 1.2% in e33 and 0.3% in C33.", "In 12 nitride alloys, the standard deviation between two or three quasi-random arrangements was 0 to 8% in e33, 1 to 12% in d33f and 0 to 5% in ε33."], "phases": {"wurtzite": {"static_permittivity_33": {"r²SCAN+rVV10": 9.35, "r²SCAN": 9.35, "PBEsol": 10.08, "LDA": 9.8, "HSE06": 9.24}, "static_permittivity_11": {"r²SCAN+rVV10": 7.89, "r²SCAN": 7.9, "PBEsol": 8.45, "LDA": 8.24, "HSE06": 7.83}, "optical_permittivity_33": {"r²SCAN+rVV10": 4.5, "r²SCAN": 4.47, "PBEsol": 4.95, "LDA": 4.84, "HSE06": 4.35}, "optical_permittivity_11": {"r²SCAN+rVV10": 4.27, "r²SCAN": 4.25, "PBEsol": 4.66, "LDA": 4.56, "HSE06": 4.16}, "e33_C_per_m2": {"r²SCAN+rVV10": 1.63, "r²SCAN": 1.57, "PBEsol": 1.7, "LDA": 1.76, "HSE06": 1.62}, "e31_C_per_m2": {"r²SCAN+rVV10": -0.57, "r²SCAN": -0.55, "PBEsol": -0.6, "LDA": -0.63, "HSE06": -0.57}, "e15_C_per_m2": {"r²SCAN+rVV10": -0.33, "r²SCAN": -0.32, "PBEsol": -0.36, "LDA": -0.37, "HSE06": -0.34}, "d33_pm_per_V": {"r²SCAN+rVV10": 6.4, "r²SCAN": 6.1, "PBEsol": 7.5, "LDA": 7.4, "HSE06": 6.4}, "d31_pm_per_V": {"r²SCAN+rVV10": -2.5, "r²SCAN": -2.4, "PBEsol": -2.9, "LDA": -2.9, "HSE06": -2.5}, "d15_pm_per_V": {"r²SCAN+rVV10": -3.0, "r²SCAN": -2.8, "PBEsol": -3.5, "LDA": -3.6, "HSE06": -3.0}, "d33f_pm_per_V": {"r²SCAN+rVV10": 4.82, "r²SCAN": 4.66, "PBEsol": 5.51, "LDA": 5.43, "HSE06": 4.82}, "e31f_C_per_m2": {"r²SCAN+rVV10": -1.08, "r²SCAN": -1.03, "PBEsol": -1.18, "LDA": -1.22, "HSE06": -1.09}, "thickness_coupling_kt2_percent": {"r²SCAN+rVV10": 8.6, "r²SCAN": 8.1, "PBEsol": 9.5, "LDA": 9.9, "HSE06": 8.7}, "C33_GPa": {"r²SCAN+rVV10": 337, "r²SCAN": 338, "PBEsol": 309, "LDA": 324, "HSE06": 336}, "C11_GPa": {"r²SCAN+rVV10": 371, "r²SCAN": 370, "PBEsol": 343, "LDA": 360, "HSE06": 370}, "C12_GPa": {"r²SCAN+rVV10": 134, "r²SCAN": 132, "PBEsol": 130, "LDA": 137, "HSE06": 134}, "C13_GPa": {"r²SCAN+rVV10": 105, "r²SCAN": 103, "PBEsol": 104, "LDA": 110, "HSE06": 107}, "C44_GPa": {"r²SCAN+rVV10": 111, "r²SCAN": 112, "PBEsol": 101, "LDA": 105, "HSE06": 111}, "sound_speed_along_c_km_per_s": {"r²SCAN+rVV10": 10.77, "r²SCAN": 10.77, "PBEsol": 10.4, "LDA": 10.54, "HSE06": 10.76}, "gap_eV": {"r²SCAN+rVV10": 1.8, "r²SCAN": 1.9, "PBEsol": 1.46, "LDA": 1.48, "HSE06": 2.71}, "lattice_constants_A": {"r²SCAN+rVV10": [3.129, 4.988], "r²SCAN": [3.132, 4.996], "PBEsol": [3.138, 4.999], "LDA": [3.113, 4.959], "HSE06": [3.13, 4.985]}, "what_explains_them_in_r²SCAN+rVV10": {"c_over_a": 1.594, "mean_u": 0.3853, "least_and_most_buckling_of_a_column_A": [0.1, 0.64], "volume_per_cation_site_A3": 21.14, "density_g_per_cm3": 3.183, "by_element": {"Al": {"coordination": 3.9, "bond_A": 1.887, "bader_charge_e": 2.5, "born_charge_11_33_e": [2.51, 2.66], "shift_against_N_pm_per_MV_per_cm": 0.22, "shift_against_N_pm_per_percent_of_strain": 0.96}, "Mg": {"coordination": 3.6, "bond_A": 2.015, "bader_charge_e": 1.68, "born_charge_11_33_e": [1.79, 1.99], "shift_against_N_pm_per_MV_per_cm": 0.25, "shift_against_N_pm_per_percent_of_strain": 1.67}, "N": {"coordination": 4.0, "bond_A": 1.892, "bader_charge_e": -2.5, "born_charge_11_33_e": [-2.52, -2.67]}}, "largest_shear_stress_that_the_held_shape_leaves_GPa": 0.4, "vacancies'_and_guest_anions'_sites": [{"what": "anion vacancy", "bonded_sites": ["Al", "Al", "Al", "Mg"], "nearest_dopant_A": 1.9}], "effective_polar_frequency_11_33_per_cm": [658, 603], "ions'_part_of_the_permittivity_33": {"linear": 4.85, "between fields of ±1 MV/cm": 4.85}, "with_the_ions_clamped": {"e33_C_per_m2": -0.36, "C33_GPa": 443}, "ions'_part_of_e33_C_per_m2": {"linear": 1.98, "between strains of ±0.5%": 1.98}}}}, "changes": {"from": "AlN, stress-free", "the wurtzite phase's static permittivity along c": {"r²SCAN+rVV10": 0.2, "r²SCAN": 0.18, "PBEsol": 0.29, "LDA": 0.27, "HSE06": 0.09, "methods_agree_on_the_sign": "yes"}, "the wurtzite phase's e33, in C/m²": {"r²SCAN+rVV10": 0.12, "r²SCAN": 0.11, "PBEsol": 0.11, "LDA": 0.12, "HSE06": 0.09, "methods_agree_on_the_sign": "yes"}, "the wurtzite phase's d33 with its plane clamped, in pm/V": {"r²SCAN+rVV10": 0.9, "r²SCAN": 0.85, "PBEsol": 1.03, "LDA": 1.0, "HSE06": 0.8, "methods_agree_on_the_sign": "yes"}, "the wurtzite phase's thickness coupling kt², in %": {"r²SCAN+rVV10": 1.8, "r²SCAN": 1.7, "PBEsol": 1.9, "LDA": 2.0, "HSE06": 1.6, "methods_agree_on_the_sign": "yes"}, "the wurtzite phase's C33, in GPa": {"r²SCAN+rVV10": -47, "r²SCAN": -46, "PBEsol": -45, "LDA": -47, "HSE06": -45, "methods_agree_on_the_sign": "yes"}}, "r²SCAN+rVV10_structure_of_the_wurtzite_phase": {"cell_A": [[9.386, 0.0, 0.0], [0.0, 10.838, 0.0], [0.0, 0.0, 9.977]], "fractional_positions": {"Al": "0.0003 0.0005 0.9998; 0.1671 0.2512 0.9994; 0.0037 0.1630 0.2508; 0.1650 0.4177 0.2502; 0.0009 0.9985 0.4998; 0.1679 0.2520 0.5009; 0.0026 0.1660 0.7505; 0.1669 0.4183 0.7515; 0.0000 0.5016 0.9985; 0.1667 0.7500 0.0005; 0.0003 0.6703 0.2519; 0.1652 0.9148 0.2499; 0.0021 0.5033 0.5040; 0.1652 0.7523 0.5004; 0.0013 0.6682 0.7505; 0.1667 0.9174 0.7519; 0.3333 0.0003 0.9982; 0.5017 0.2515 0.0008; 0.3293 0.1636 0.2501; 0.4641 0.3972 0.2680; 0.4999 0.2443 0.5039; 0.3333 0.1634 0.7520; 0.3355 0.5019 0.0009; 0.4982 0.7513 0.9992; 0.3322 0.6704 0.2515; 0.4985 0.9169 0.2493; 0.3280 0.5053 0.5034; 0.4997 0.7511 0.5023; 0.3304 0.6689 0.7499; 0.4982 0.9190 0.7517; 0.6673 0.9998 0.0001; 0.8334 0.2497 0.9988; 0.6664 0.1636 0.2522; 0.8669 0.3985 0.2665; 0.6670 0.9965 0.5000; 0.8327 0.2443 0.5036; 0.6657 0.1632 0.7507; 0.8427 0.4123 0.7473; 0.6668 0.5018 0.9269; 0.8358 0.7522 0.0000; 0.8360 0.9186 0.2499; 0.6678 0.5011 0.5133; 0.8356 0.7517 0.5023; 0.6687 0.6775 0.7434; 0.8356 0.9192 0.7506", "Mg": "0.3333 0.0002 0.4987; 0.4885 0.4108 0.7443; 0.6658 0.6888 0.2600", "N": "0.0007 0.0019 0.1895; 0.1647 0.2525 0.1904; 0.0003 0.1679 0.4409; 0.1635 0.4190 0.4393; 0.0010 0.0018 0.6913; 0.1673 0.2517 0.6925; 0.0005 0.1679 0.9416; 0.1674 0.4185 0.9436; 0.9972 0.5011 0.1912; 0.1660 0.7478 0.1902; 0.9991 0.6654 0.4421; 0.1553 0.9115 0.4358; 0.0009 0.5005 0.6919; 0.1648 0.7523 0.6915; 0.0003 0.6662 0.9406; 0.1651 0.9162 0.9437; 0.3313 0.0004 0.1907; 0.5010 0.2481 0.1926; 0.3327 0.1808 0.4346; 0.5024 0.4187 0.4475; 0.3312 0.9989 0.7044; 0.5001 0.2356 0.6887; 0.3340 0.1693 0.9447; 0.5019 0.4184 0.9551; 0.3317 0.5006 0.1945; 0.4881 0.7538 0.1852; 0.3327 0.6685 0.4411; 0.5117 0.9101 0.4358; 0.3197 0.5076 0.6877; 0.4976 0.7522 0.6929; 0.3326 0.6666 0.9406; 0.5015 0.9178 0.9425; 0.6677 0.0003 0.1902; 0.8331 0.2492 0.1915; 0.6678 0.1652 0.4411; 0.8319 0.4155 0.4459; 0.6684 0.9978 0.6916; 0.8342 0.2478 0.6920; 0.6675 0.1674 0.9425; 0.8368 0.4155 0.9401; 0.8446 0.7556 0.1871; 0.6685 0.6629 0.4589; 0.8342 0.9170 0.4406; 0.6769 0.5040 0.7096; 0.8381 0.7542 0.6921; 0.6680 0.6714 0.9388; 0.8343 0.9185 0.9406"}}, "run_times": ["one phase's search with PET-MAD, and its r²SCAN+rVV10 relaxations in our DFT code, 2 runs (95 atoms): 528 to 851 s each on 8 vCPUs (Intel Xeon).", "r²SCAN+rVV10 relaxations and responses to fields and strains, for 1 phase, in our DFT code (95 atoms): 875 s on 16 vCPUs (AMD EPYC).", "the phases relaxed again in r²SCAN, in our DFT code, with steps from PET-MAD (95 atoms): 114 s on 8 vCPUs (Intel Xeon).", "r²SCAN relaxations and responses to fields and strains, for 1 phase, in our DFT code (95 atoms): 1,002 s on 16 vCPUs (Intel Xeon).", "the phases relaxed again in PBEsol, in our DFT code, with steps from PET-MAD (95 atoms): 83 s on 8 vCPUs (Intel Xeon).", "PBEsol relaxations and responses to fields and strains, for 1 phase, in our DFT code (95 atoms): 667 s on 16 vCPUs (Intel Xeon).", "the phases relaxed again in LDA, in our DFT code, with steps from PET-MAD (95 atoms): 68 s on 8 vCPUs (Intel Xeon).", "LDA relaxations and responses to fields and strains, for 1 phase, in our DFT code (95 atoms): 510 s on 16 vCPUs (AMD EPYC).", "HSE06 relaxations and responses to fields and strains, for 1 phase, in our DFT code (95 atoms): 3,060 s on 16 vCPUs (AMD EPYC)."]}